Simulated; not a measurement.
{"formula": "CrNi2Rh5", "space_group": "I4/mmm", "property": "optical response and colour of a metal", "method": {"name": "r²SCAN", "program": "dft", "known_error": "In our tests on 21 metals, its reflectance near 633 nm missed the measured one by 4 percentage points in the median, but by 19 to 28 in copper, TiN and AuAl₂, and in an earlier test by 38 in VN."}, "notes": ["The spectrum is that of independent particles, without local fields or spin–orbit coupling. The free electrons' damping isn't calculated, but taken as 0.1 eV. The transitions between bands are smeared by 0.1 eV, and their lifetimes, which would smooth peaks and dips, are left out.", "A reflectance is a flat surface's at normal incidence, and the colour is that of its mirror reflection in daylight. They and ε are means over polarisations. The film is free-standing and has that mean ε, and the sunlight is AM1.5G. The sphere is far smaller than the wavelength, and a value for a range is a mean over photon energy. The dip is the lowest clear local minimum from 390 to 750 nm, and its place is only rough.", "These are the figures of the magnetic order that is given, and can change much with that order. The plasma energy and colour can be far off if the moments are false.", "The lowest plasmon is taken as the first energy at which ε₁ rises through zero with an ε₂ under 2, or under 5 if that zero is sharp. The strongest peak of energy loss can lie far higher. Over 8 eV ε₁ often grazes zero, so the plasmon can be many eV wide, and another zero could have counted. Its energy hasn't been tested against measurement.", "The remaining notes are on the crystal's structure and ground state.", "r²SCAN puts the magnetic metals Cr, Fe and Co too low in energy beside many of their compounds, so one that has been made can seem unstable, most of all where that element is among its competing phases.", "r²SCAN can give a metal moments that are too large, or that the real one lacks, and can choose the wrong order."], "structure": {"cell": {"a": 3.76, "c": 14.654}, "sites": [["Cr", "2a", 0, 0, 0], ["Ni", "4e", 0, 0, 0.2504], ["Rh", "2b", 0, 0, 0.5], ["Rh", "8g", 0, 0.5, 0.1284]], "relaxed_in": "r²SCAN", "starting_structure": "a calculated one from the Alexandria database"}, "values": {"unscreened_plasma_energy_of_free_electrons_eV": 6.07, "least_unscreened_plasma_energy_over_polarisations_eV": 5.64, "polarisation_of_plasmon_and_onset": "across c", "lowest_plasmon_eV": 9.08, "interband_onset_eV": null, "reflectance_percent": {"450 nm": 71, "550 nm": 74, "633 nm": 75, "650 nm": 75}, "permittivity_at_633_nm": {"ε1": -24, "ε2": 36}, "dip_in_reflectance": {"wavelength_nm": 390, "reflectance_percent": 68}, "interband_ε2": {"0.5 eV": 136, "0.75 eV": 76, "1 eV": 61, "1.25 eV": 60, "1.5 eV": 52, "2 eV": 34, "3 eV": 18, "5 eV": 4.7}, "plasmonic_quality_−ε1/ε2_at_633_nm": 0.66, "colour_CIELAB": {"L*": 89, "a*": 0, "b*": 3, "C*": 3}, "sunlight_absorbed_by_an_opaque_piece_percent": 24, "daylight_through_a_10_nm_film_percent": 11, "width_of_hyperbolic_range_eV": 0.0, "absorption_of_a_small_sphere_in_water_um2_per_um3": {"400 to 700 nm": 8.5, "700 to 1350 nm": 2.3}, "mean_interband_ε2_from_800_to_2500_nm": 70}, "ground_state": {"method": "r²SCAN", "program": "dft", "energy_above_hull_meV_per_atom": 25, "magnetic_order": "ferrimagnetic"}, "notes_on_the_results": {"notes": ["The free electrons' plasma energy is 6.07 eV (6.3 across c and 5.6 along c). The plasmon is given for light polarised across c, where the crystal conducts best. With the transitions between bands, the lowest plasmon lies at 9.08 eV, where that polarisation's ε₁ rises through zero and ε₂, with the free electrons' part, is 1.7.", "For light polarised across c, the ε₂ of the transitions between bands is already over 1 at 0.3 eV, the lowest energy that is looked at, so no onset is given. A clear window, in which it stays under 1 just above the plasmon, is looked for only where the plasmon lies under 5 eV.", "At 633 nm, depending on the polarisation, it reflects 74% across c and 77% along c, a contrast of 3 points.", "The absorption of a small sphere of it in water has no strong, clear peak between 0.5 and 5 eV, but rises to 95 μm² per μm³ by 5 eV. The sphere's plasmon needs ε₁ near −3.5 and a small ε₂."]}, "run_times": {"this_property": ["r²SCAN single point with independent-particle optics (8 atoms, 1,125 k-points, 145 bands, k·p interpolation between the k-points, spin-polarised): 3.3 min on 4 vCPUs (AMD EPYC)."]}}